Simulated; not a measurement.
{"formula": "Fe6O7F5", "space_group": "C2", "property": "phonon spectrum", "method": {"name": "harmonic phonons by finite displacements in r²SCAN+U", "program": "The DFT code for the forces and phonopy 4.13 for the interpolation, with our own scripts for the force constants and sums", "known_error": "In our tests of r²SCAN on magnetic insulators, mostly with a U, the highest optical frequency at Γ, without any longitudinal shift, was typically 1% from the measured one and at worst 35% (17 crystals), and the entropy, which lacks the spins' part, up to 22% too low (4)."}, "notes": ["The force constants are from frozen waves at 6 distinct wavevectors, on a superlattice that is at least 11 Å across.", "The LO–TO splitting is from Born charges and ε∞ found by perturbation theory with PBEsol+U, on the crystal as relaxed in PBEsol+U, with a U of 3.5 eV on Fe, so the longitudinal modes and the highest frequency are less sure than the rest.", "The optical frequencies at Γ are without the shift of the longitudinal modes.", "The sums over the modes are given whether or not the crystal survives to each temperature, and leave out anharmonicity, thermal expansion and the spins' part.", "The forces are those of its calculated ferrimagnetic order at 0 K.", "An instability between the calculated wavevectors could be missed, as could a weak one to a uniform strain.", "The Debye temperature is that of a Debye spectrum with the same mean frequency, and can lie far from the usual one, which rests on the sound waves.", "The dispersion's lines are in the reciprocal axes of the conventional cell, and run from Γ up to the wave that doubles the primitive cell. A point with * is interpolated, which is least sure for the lowest branches, and can make a real mode imaginary. At ζ = 0 the longitudinal modes have their shift for that direction.", "Wavevectors q are in the reciprocal axes of the conventional cell.", "The remaining notes are on the crystal's structure and ground state.", "In our tests on oxides, the gap in r²SCAN with a U missed measured ones by 0.5 eV on average, and was about as often too wide as too narrow.", "r²SCAN+U can choose the wrong magnetic order, or give one to a crystal that really has none."], "values": {"has_imaginary_modes": false, "highest_frequency_cm-1": 740, "optical_frequencies_at_gamma_cm-1": [98, 121, 125, 130, 149, 154, 170, 171, 183, 189, 194, 206, 218, 230, 241, 256, 263, 268, 273, 281, 283, 297, 301, 304, 315, 319, 326, 336, 342, 352, 353, 373, 380, 384, 395, 419, 429, 432, 459, 477, 508, 508, 521, 538, 548, 579, 620, 656, 697, 724, 727], "highest_longitudinal_frequency_at_gamma_cm-1": 738, "frequencies_at_zone_boundary_cm-1": {"q = (0, 0, 1/2)": [77, 80, 81, 86, 113, 135, 139, 144, 158, 172, 187, 208, 210, 217, 218, 223, 227, 230, 239, 246, 251, 254, 264, 276, 287, 301, 306, 312, 324, 331, 332, 341, 350, 371, 375, 393, 404, 408, 418, 421, 429, 470, 494, 495, 523, 537, 550, 560, 579, 647, 686, 703, 729, 734], "q = (1/2, 1/2, 0)": [82, 112, 131, 137, 141, 149, 154, 163, 170, 174, 186, 190, 197, 202, 210, 216, 228, 233, 241, 252, 259, 263, 265, 270, 272, 284, 292, 309, 317, 323, 330, 338, 354, 360, 378, 387, 402, 411, 420, 428, 438, 476, 484, 508, 518, 534, 542, 596, 638, 644, 665, 698, 702, 726], "q = (1, 0, 0)": [90, 95, 117, 123, 125, 138, 144, 144, 151, 162, 199, 202, 204, 210, 213, 229, 229, 233, 244, 253, 261, 263, 283, 289, 289, 297, 307, 311, 320, 327, 329, 331, 355, 358, 384, 389, 391, 399, 414, 429, 455, 474, 477, 485, 530, 535, 539, 569, 586, 662, 690, 701, 715, 715], "q = (1, 0, 1/2)": [93, 103, 107, 123, 142, 147, 152, 169, 174, 181, 193, 202, 206, 210, 217, 225, 226, 238, 243, 246, 251, 258, 270, 280, 285, 293, 298, 309, 327, 330, 338, 341, 357, 374, 379, 382, 398, 411, 418, 431, 438, 472, 489, 501, 532, 539, 540, 562, 581, 640, 663, 702, 718, 732], "q = (1/2, 1/2, 1/2)": [102, 112, 114, 128, 134, 139, 161, 165, 171, 179, 187, 190, 199, 207, 217, 223, 223, 237, 242, 252, 256, 261, 269, 277, 294, 298, 300, 304, 316, 325, 337, 347, 352, 354, 366, 389, 390, 404, 414, 426, 442, 463, 477, 490, 520, 538, 550, 606, 632, 643, 659, 681, 717, 740]}, "dispersion_cm-1": {"(ζ, 0, 0)": {"ζ = 0": [0, 0, 0, 98, 121, 125, 130, 149, 154, 170, 171, 183, 189, 195, 206, 218, 231, 241, 256, 266, 268, 273, 281, 288, 297, 304, 309, 316, 326, 336, 336, 345, 353, 355, 374, 383, 384, 395, 419, 431, 440, 477, 507, 508, 521, 538, 548, 579, 603, 620, 662, 697, 727, 731], "ζ = 1/2*": [69, 77, 105, 121, 127, 139, 149, 158, 163, 179, 183, 196, 207, 208, 212, 218, 223, 230, 234, 240, 247, 254, 259, 264, 294, 303, 310, 312, 325, 336, 338, 347, 358, 369, 378, 385, 397, 415, 420, 429, 434, 476, 494, 500, 527, 535, 542, 582, 585, 641, 677, 705, 710, 728], "ζ = 1": [90, 95, 117, 123, 125, 138, 144, 144, 151, 162, 199, 202, 204, 210, 213, 229, 229, 233, 244, 253, 261, 263, 283, 289, 289, 297, 307, 311, 320, 327, 329, 331, 355, 358, 384, 389, 391, 399, 414, 429, 455, 474, 477, 485, 530, 535, 539, 569, 586, 662, 690, 701, 715, 715]}, "(0, ζ, 0)": {"ζ = 0": [0, 0, 0, 98, 121, 125, 130, 150, 154, 170, 173, 184, 189, 194, 206, 222, 230, 253, 263, 267, 273, 273, 282, 283, 301, 302, 305, 315, 319, 330, 342, 348, 352, 358, 373, 380, 385, 401, 420, 429, 432, 459, 477, 508, 512, 521, 538, 548, 619, 656, 666, 711, 724, 736], "ζ = 1/2*": [64, 91, 119, 124, 146, 149, 156, 167, 168, 177, 181, 188, 193, 194, 210, 217, 231, 235, 239, 252, 258, 262, 279, 283, 294, 295, 302, 314, 320, 320, 325, 339, 354, 363, 375, 381, 385, 394, 418, 429, 447, 463, 477, 492, 526, 539, 548, 611, 623, 642, 673, 686, 704, 735], "ζ = 1": [90, 95, 117, 123, 125, 138, 144, 144, 151, 162, 199, 202, 204, 210, 213, 229, 229, 233, 244, 253, 261, 263, 283, 289, 289, 297, 307, 311, 320, 327, 329, 331, 355, 358, 384, 389, 391, 399, 414, 429, 455, 474, 477, 485, 530, 535, 539, 569, 586, 662, 690, 701, 715, 715]}, "(0, 0, ζ)": {"ζ = 0": [0, 0, 0, 98, 121, 125, 130, 149, 154, 171, 171, 183, 192, 196, 215, 218, 234, 241, 256, 263, 268, 273, 281, 284, 297, 304, 306, 315, 326, 336, 342, 344, 353, 353, 375, 384, 389, 395, 419, 429, 434, 477, 487, 508, 517, 538, 548, 573, 579, 620, 697, 703, 726, 727], "ζ = 1/4*": [43, 44, 92, 106, 110, 117, 121, 147, 155, 162, 179, 202, 204, 209, 215, 220, 233, 240, 247, 257, 264, 265, 270, 278, 286, 300, 307, 313, 327, 328, 337, 344, 353, 366, 373, 392, 395, 399, 420, 425, 431, 473, 491, 501, 520, 537, 550, 565, 579, 634, 692, 704, 727, 731], "ζ = 1/2": [77, 80, 81, 86, 113, 135, 139, 144, 158, 172, 187, 208, 210, 217, 218, 223, 227, 230, 239, 246, 251, 254, 264, 276, 287, 301, 306, 312, 324, 331, 332, 341, 350, 371, 375, 393, 404, 408, 418, 421, 429, 470, 494, 495, 523, 537, 550, 560, 579, 647, 686, 703, 729, 734]}}, "density_of_states": {"bin_width_cm-1": 40, "percent_of_modes": [0, 1, 5, 9, 8, 11, 10, 10, 8, 7, 6, 3, 4, 5, 2, 2, 3, 4, 2]}, "mean_frequency_cm-1": 340, "mean_frequency_by_element_cm-1": {"Fe": 258, "O": 443, "F": 293}, "debye_temperature_of_the_mean_frequency_K": 652, "widest_gap_cm-1": 0, "zero_point_energy_meV_per_atom": 63.2, "vibrational_free_energy_meV_per_atom": {"50 K": 63, "100 K": 62, "200 K": 54, "298 K": 38, "600 K": -48, "1000 K": -217}, "vibrational_entropy_J_per_K_mol_atoms": {"50 K": 0.8, "100 K": 3.9, "200 K": 12.0, "298 K": 19.1, "600 K": 34.3, "1000 K": 46.5}, "isochoric_heat_capacity_J_per_K_mol_atoms": {"50 K": 2.1, "100 K": 7.6, "200 K": 15.7, "298 K": 19.6, "600 K": 23.3, "1000 K": 24.3}, "isochoric_specific_heat_at_298_K_J_per_g_K": 0.651, "mean_on_site_force_constant_N_per_m": {"Fe": 279, "O": 217, "F": 110}, "rms_displacement_along_one_axis_at_298_K_Å": {"Fe": 0.07, "O": 0.081, "F": 0.093}, "rms_displacement_along_one_axis_at_0_K_Å": {"Fe": 0.039, "O": 0.056, "F": 0.06}, "rms_displacement_by_axis_at_298_K_Å": {"Fe": {"a": 0.072, "b": 0.067, "c": 0.078}, "O": {"a": 0.086, "b": 0.075, "c": 0.091}, "F": {"a": 0.084, "b": 0.101, "c": 0.094}}}, "structure": {"cell": {"a": 9.09, "b": 6.402, "c": 7.495, "beta": 115.72}, "sites": [["Fe", "2a", 0, 0, 0], ["Fe", "2b", 0, 0.0325, 0.5], ["Fe", "4c", 0.1599, 0.5352, 0.6804], ["Fe", "4c", 0.1893, 0.539, 0.1497], ["O", "2a", 0, 0.7109, 0], ["O", "4c", 0.1515, 0.228, 0.6583], ["O", "4c", 0.1524, 0.8397, 0.6598], ["O", "4c", 0.227, 0.0282, 0.0395], ["F", "2a", 0, 0.3232, 0], ["F", "4c", 0.074, 0.5312, 0.3737], ["F", "4c", 0.1082, 0.0323, 0.2992]], "relaxed_in": "r²SCAN+U (U = 2.5 eV on Fe)", "starting_structure": "a calculated one from the Materials Project"}, "ground_state": {"method": "r²SCAN+U", "program": "dft", "energy_above_hull_meV_per_atom": 48, "magnetic_order": "ferrimagnetic"}, "notes_on_the_results": {"notes": ["The zone's boundary is listed only where a wave doubles the cell. The softest mode there has 70% of its kinetic energy on Fe, 16% on F and 15% on O, and moves the atoms mostly along b.", "The spectrum has no gap wider than 6 cm⁻¹."]}, "run_times": {"this_property": ["r²SCAN+U single point, 252 runs (spin-polarised): from 32 s (18 atoms, 360 k-points) to 7.2 min (36 atoms, 180 k-points) on 16 vCPUs, summing to 15 h.", "PBEsol+U single point, 4 runs (18 atoms, spin-polarised): from 14 s (36 k-points, light settings) to 26 s (48 k-points) on 4 vCPUs (Intel Xeon), summing to 82 s.", "PBEsol+U single point, 2 runs (18 atoms, spin-polarised): 32 s (192 k-points) and 46 s (256 k-points) on 16 vCPUs (Intel Xeon).", "PBEsol+U search for the lowest filling of the orbitals, 2 runs (18 atoms, 16 k-points, spin-polarised, light settings): 15 to 25 s each on 4 vCPUs (Intel Xeon).", "PBEsol+U relaxation (18 atoms, 100 k-points, spin-polarised, 6 steps): 26 s on 16 vCPUs (Intel Xeon).", "PBEsol+U single point with band energies, 3 runs (18 atoms, 192 k-points, spin-polarised): from 31 s (bands at 17 k-points) to 62 s (bands at 186 k-points) on 16 vCPUs (Intel Xeon), summing to 2.2 min.", "PBEsol+U DFPT permittivity and Born charges with their ground state (18 atoms, 128 k-points, 490-point k-mesh for the density and further k-points of its own for the field's response, spin-polarised): 3.5 min on 32 vCPUs (Intel Xeon).", "phonopy, phonon spectrum and thermal properties from given force constants (18 atoms): 7 s on 4 vCPUs (AMD EPYC).", "phonopy, phonon density of states from given force constants (18 atoms): 4 s on 4 vCPUs (AMD EPYC).", "phonopy, phonon dispersion from given force constants (18 atoms): 2 s on 4 vCPUs (AMD EPYC).", "Together these used 237 vCPU-hours."]}}